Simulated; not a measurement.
{"formula": "Cs3Pr2NdSe6", "space_group": "C2/m", "property": "band gap", "method": {"name": "HSE06, without phonons or spin–orbit coupling", "program": "our DFT code", "known_error": "In our tests on six semiconductors with 4f electrons in the core, HSE06's gap was narrower than the measured one, mostly an edge of absorption, by 0.35 eV on average and by up to 0.6."}, "notes": ["HSE06's band edges were sought on its k-mesh, at points where the ground state's bands lie at or near their edges, and where its own levels pointed to a narrower gap. So a place that symmetry doesn't fix is usually taken from those bands, and is only rough.", "Real 4f levels can lie within the gap, and absorb light below it.", "Coordinates of k are in the reciprocal axes of the conventional cell.", "The remaining notes are on the crystal's structure and ground state.", "Pr and Nd are calculated as trivalent, with their 4f electrons held in the core, so those moments and levels are left out. Their PAW files are pslibrary's, regenerated with an added f projector that was set by agreement with VASP."], "structure": {"cell": {"a": 7.574, "b": 13.119, "c": 8.719, "beta": 106.83}, "sites": [["Cs", "2a", 0, 0, 0], ["Cs", "4g", 0, 0.3329, 0], ["Pr", "4h", 0, 0.1666, 0.5], ["Nd", "2d", 0, 0.5, 0.5], ["Se", "4i", 0.2331, 0, 0.6935], ["Se", "8j", 0.2301, 0.3343, 0.6932]], "relaxed_in": "r²SCAN+rVV10", "starting_structure": "a calculated one from the Alexandria database"}, "values": {"band_gap_eV": 2.57, "gap_type": "indirect", "valence_top_at": "Γ", "conduction_bottom_at": "zone-boundary point k = (0, 1, 0)", "least_direct_gap_eV": 2.93, "least_direct_gap_at": "near k = (0.49, 0.34, −0.49)"}, "ground_state": {"method": "r²SCAN+rVV10", "program": "our DFT code", "energy_above_hull_meV_per_atom": 2, "band_gap_eV": 2.09, "magnetic_order_without_4f_moments": "none"}, "run_times": {"this_property": ["Our DFT code, HSE06 single point with band energies (12 atoms, 3×3×3 k-mesh, bands at 7 k-points): 5.9 min on 16 vCPUs (Intel Xeon)."]}}